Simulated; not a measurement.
{"formula": "Y3ZnGe3", "space_group": "C2/m", "property": "relaxed structure and formation energy", "method": {"name": "r²SCAN", "program": "dft", "known_error": "On alloys and other crystals with few anions or none in our tests, it missed measured formation enthalpies by 0.05 eV per atom and volumes by 1.5% on average. Its competing phases and elements may have used any of our builds. Put on one zero, their energies agreed within 0.13 meV per atom in nine of ten, but about one magnetic run in fifty ended in another state."}, "notes": ["A learned potential took the relaxation's first steps, and DFT finished it. No distortion of lower symmetry was looked for, except any that an order of spins or orbitals brings, so the crystal may be unstable against one.", "The hull is built from a list of measured and predicted phases of these elements, in the same method. Most of those were relaxed by a learned potential and then loosely by DFT, which in a few left the potential's cell as it was.", "In our tests the cohesive energies of 22 transition metals missed by 0.4 eV per atom on average, and a compound carries its elements' errors in proportion.", "The states at the Fermi level are averaged over about 0.1 eV.", "A label such as Y1 counts that element's sites, in the structure's order.", "The formation energy is relative to hcp Y (ferromagnetic in r²SCAN, unlike the real metal; the moments lower that metal by about 40 meV per Y atom), hcp Zn and diamond Ge.", "Our list of phases has no other structure of this formula, so none was compared."], "caution": "Some of these results are doubtful; see the notes after them.", "values": {"formation_energy_eV_per_atom": -0.839, "energy_above_hull_meV_per_atom": 52, "cohesive_energy_eV_per_atom": 4.48, "band_gap_eV": 0.0, "states_at_fermi_level_per_eV_per_atom": 0.43, "unenhanced_sommerfeld_coefficient_mJ_per_K2_per_mol_of_atoms": 1.01, "density_g_per_cm3": 6.08, "volume_Å3_per_atom": 21.47, "magnetic_order": "ferromagnetic", "kind_of_order_is_decided_in_this_method": true, "net_moment_μB_per_formula_unit": 0.37, "dimensions_of_bonding": 3, "is_polar": false, "nearest_neighbours_Å": {"Zn–Ge": 2.53, "Ge–Ge": 2.64, "Y–Ge": 2.95}, "neighbours": {"Y1": "7 Ge (2 at 2.98, 4 at 3.12 and 1 at 3.46 Å), 4 Zn (2 at 3.05, 1 at 3.23 and 1 at 3.44 Å) and 4 Y (1 at 3.55, 1 at 3.66 and 2 at 3.74 Å)", "Y2": "7 Ge at 2.96 to 3.22 Å and 7 Y at 3.59 to 3.95 Å", "Y3": "6 Ge at 2.95 to 3.18 Å, 2 Zn at 3.15 Å and 6 Y at 3.61 to 3.74 Å", "Zn": "4 Ge (2 at 2.53, 1 at 2.62 and 1 at 2.66 Å) and 6 Y at 3.05 to 3.44 Å", "Ge1": "3 Zn (2 at 2.53 and 1 at 2.66 Å), 1 Ge at 2.90 Å and 5 Y (1 at 2.97 and 4 at 3.12 Å) [1 more Y at 3.46 Å]", "Ge2": "2 Ge at 2.64 and 2.76 Å and 7 Y at 2.95 to 3.22 Å", "Ge3": "1 Zn at 2.62 Å, 1 Ge at 2.64 Å (Zn–Ge–Ge 104°) and 7 Y at 2.96 to 3.18 Å"}, "shortest_distances_of_other_pairs_Å": {"Zn–Zn": 3.59}, "lowest_mixture_of_other_formulas": [{"formula": "YGe", "space_group": "Cmcm", "share_of_atoms": 0.571, "formation_energy_eV_per_atom": -0.977, "structure_is_from": "the Materials Project"}, {"formula": "YZnGe", "space_group": "P6_3/mmc", "share_of_atoms": 0.429, "formation_energy_eV_per_atom": -0.776, "structure_is_from": "the Materials Project"}], "energy_above_that_mixture_meV_per_atom": 52}, "structure": {"cell": {"a": 10.828, "b": 4.234, "c": 13.886, "beta": 109.21}, "sites": [["Y", "4i", 0.021, 0, 0.3786], ["Y", "4i", 0.1034, 0, 0.9223], ["Y", "4i", 0.2398, 0, 0.2259], ["Zn", "4i", 0.2712, 0, 0.6087], ["Ge", "4i", 0.3593, 0, 0.4513], ["Ge", "4i", 0.3804, 0, 0.9236], ["Ge", "4i", 0.4783, 0, 0.7724]], "relaxed_in": "r²SCAN", "before_relaxation": {"source": "a calculated one from the Alexandria database", "space_group": "C2/m", "cell": {"a": 10.861, "b": 4.26, "c": 13.917, "beta": 109.05}, "sites": [["Y", "4i", 0.02, 0, 0.3772], ["Y", "4i", 0.1037, 0, 0.9218], ["Y", "4i", 0.2387, 0, 0.2254], ["Zn", "4i", 0.27, 0, 0.6101], ["Ge", "4i", 0.3624, 0, 0.4526], ["Ge", "4i", 0.3816, 0, 0.9245], ["Ge", "4i", 0.4812, 0, 0.7731]]}}, "notes_on_the_results": {"notes": ["DFT often gives a metal weak moments that the real one lacks, so this one's may not be real."]}, "run_times": {"relaxation_and_ground_state": ["The learned potential PET-MAD, first guess at the structure, which DFT may not use (14 atoms): 10 s on 4 vCPUs (Intel Xeon).", "r²SCAN single point, 2 runs (14 atoms): 16 s (120 k-points, light settings) and 27 s (36 k-points, spin-polarised) on 4 vCPUs (AMD EPYC).", "r²SCAN single point, 10 runs: from 12 s (14 atoms, 120 k-points, spin-polarised, light settings) to 1.9 min (28 atoms, 72 k-points, spin-polarised, light settings) on 16 vCPUs (AMD EPYC), summing to 5.9 min.", "r²SCAN relaxation, 2 runs (14 atoms, 144 k-points): 19 s (5 steps) and 40 s (spin-polarised, 6 steps) on 16 vCPUs (AMD EPYC).", "r²SCAN single point with band energies (14 atoms, 288 k-points, bands at 236 k-points, spin-polarised): 67 s on 16 vCPUs (AMD EPYC).", "Together these used 2.2 vCPU-hours."]}}